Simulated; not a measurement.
{"formula": "Cs4Bi2CdCl12", "space_group": "R-3m", "property": "spin–orbit splittings at the band edges", "method": {"name": "r²SCAN with spin–orbit coupling", "program": "dft", "known_error": "In our tests on 11 semiconductors with no atom heavier than tellurium, r²SCAN's split-off energies were typically 5% under the measured ones (in Carrier and Wei, arXiv:cond-mat/0403409), while its gaps are usually too narrow, and its spin splittings have had only one test against measurement (Sakano et al., arXiv:1205.3005)."}, "notes": ["The bands, and so the gap, were made self-consistent with spin–orbit coupling, with no atom moved.", "The crystal has an inversion, which with time reversal keeps every level twofold, so no band's spins are split.", "Coordinates of k are in the reciprocal axes of the conventional cell.", "The remaining notes are on the crystal's structure and ground state.", "Without spin–orbit coupling, the gap in r²SCAN+rVV10 of a compound of Pb, Bi or Po can be far wider than the real one, as it is in PbTe and Bi₂Te₃.", "With spin–orbit coupling a gap in r²SCAN+rVV10 is usually too narrow, so it needn't be nearer the real one than the gap without."], "structure": {"cell": {"a": 7.524, "c": 37.013}, "sites": [["Cs", "6c", 0, 0, 0.1258], ["Cs", "6c", 0, 0, 0.3765], ["Bi", "6c", 0, 0, 0.2454], ["Cd", "3a", 0, 0, 0], ["Cl", "18h", 0.1624, 0.8376, 0.9595], ["Cl", "18h", 0.166, 0.834, 0.2073]], "relaxed_in": "r²SCAN+rVV10", "starting_structure": "a calculated one from the Open Quantum Materials Database"}, "values": {"r²SCAN_gap_without_the_coupling_eV": 3.36, "r²SCAN_gap_with_the_coupling_eV": 2.91, "valence_top_at": "zone-boundary point k = (0, 0.5, 1)", "conduction_bottom_at": "zone-boundary point k = (0, 0.5, 1)", "valence_spin_splitting_meV": 0, "valence_spin_splitting_coefficient_α_eV_Å": 0, "conduction_spin_splitting_meV": 0, "conduction_spin_splitting_coefficient_α_eV_Å": 0}, "measured": ["Measured: optical gap 3.33 eV (powder, diffuse reflectance)."], "ground_state": {"method": "r²SCAN+rVV10", "program": "dft", "energy_above_hull_meV_per_atom": 0, "magnetic_order": "none"}, "notes_on_the_results": {"notes": ["Without the coupling, neither edge is a threefold level that lies clear of the other bands, so no split-off energy is given."]}, "run_times": {"this_property": ["r²SCAN single point, 2 runs (19 atoms): 9 s (64 k-points) and 10 s (25 k-points) on 4 vCPUs (AMD EPYC).", "r²SCAN single point with band energies (19 atoms, 25 k-points, bands at 26 k-points): 10 s on 16 vCPUs (AMD EPYC).", "r²SCAN single point with band energies (19 atoms, 25 k-points, bands at 5 k-points): 13 s on 4 vCPUs (AMD EPYC).", "r²SCAN+SOC single point with band energies (19 atoms, 25 k-points, with a search for the band edges over many further k-points): 23 s on 16 vCPUs (AMD EPYC).", "Together these used 11 vCPU-minutes."]}}